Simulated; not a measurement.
{"formula": "Ag2Mn3V3O12", "space_group": "C2/c", "property": "orbital make-up of the electronic states", "method": {"name": "r²SCAN+U (U = 1.7 eV on Mn and 1 eV on V), with Löwdin's projections of the states", "program": "our DFT code", "known_error": "In our tests on eleven compounds of Cr to Ni, VASP's U, which acts on other orbitals than our DFT code's, gave the d states 1 to 9 points more of the valence edge, in one made the lowest empty state another band's, and moved the d states' centre up by up to 0.4 eV and the anion's p down by up to 0.6 in the five where those were compared, while another choice of orbitals often changes a share by 10 to 60% of itself."}, "notes": ["Our DFT code projects the states on free atoms' orbitals, made orthogonal by Löwdin's method, and our own script averages over energy, so counts and shares are approximate.", "A shell's centre is the mean energy of the middle 80% of its filled states, over all its element's atoms, and its marks are the means around their 10% and 90% points. Its count includes its share of the bonds, so a formally empty shell has one too.", "What a shell has below the lowest energy that is counted, as in the 2s bands of N, O and F, is left out, so its count can be short.", "Energies are from the valence-band top, and states are counted down to −12 eV. A shell may have gaps between its marks, so its centre is a mean and needn't be a level. Weight in a distant band can pull a mark far out, and the centre too.", "The U lowers the filled states of the shell that it acts on and raises the empty ones, so these figures depend on its size.", "The shares of the highest filled and the lowest empty state are means over any states that are degenerate with them. Those within 0.3 eV can differ, since a flatter band nearby can outweigh that state.", "The rest of the states lies in shells that aren't named, such as most elements' outer s, or in no orbital, as between the atoms. Most metals' empty p shells aren't projected on, so their neighbours' counts and shares take in part of that weight.", "The remaining notes are on the crystal's structure and ground state.", "In our tests on oxides of divalent Mn or Ni, the gap in r²SCAN with a U was mostly too narrow, by up to 1.8 eV.", "r²SCAN+U can choose the wrong magnetic order, or give one to a crystal that really has none."], "caution": "The crystal's structure or ground state is in some doubt; see the notes after the results.", "values": {"filled_shells": {"Ag 4d": {"electrons_per_atom": 9.9, "centre_eV": -2.25, "lower_mark_eV": -4.1, "upper_mark_eV": -1.1}, "Mn 3d": {"electrons_per_atom": 5.0, "centre_eV": -3.27, "lower_mark_eV": -5.9, "upper_mark_eV": -0.8}, "V 3d": {"electrons_per_atom": 2.9, "centre_eV": -4.72, "lower_mark_eV": -6.1, "upper_mark_eV": -2.0}, "O 2p": {"electrons_per_atom": 4.9, "centre_eV": -4.07, "lower_mark_eV": -5.9, "upper_mark_eV": -1.8}}, "shares_within_0.3_eV_of_the_valence_band_top_percent": {"Mn 3d": 44, "O 2p": 40, "V 3d": 8, "Ag 4d": 4, "the rest": 4}, "shares_within_0.3_eV_of_the_conduction_band_bottom_percent": {"Mn 3d": 44, "O 2p": 36, "V 3d": 12, "Ag 4d": 2, "the rest": 5}, "shares_of_the_highest_filled_state_percent": {"O 2p": 47, "Mn 3d": 41, "Ag 4d": 5, "V 3d": 5, "the rest": 3}, "shares_of_the_lowest_empty_state_percent": {"Mn 3d": 47, "O 2p": 34, "V 3d": 12, "Ag 4d": 1, "the rest": 6}, "other_spins_edge_below_the_valence_band_top_eV": 0.67, "other_spins_edge_above_the_conduction_band_bottom_eV": 1.52, "top_and_bottom_have_opposite_spins": false}, "structure": {"cell": {"a": 11.863, "b": 13.162, "c": 6.831, "beta": 111.93}, "sites": [["Ag", "4a", 0, 0, 0], ["Ag", "4e", 0, 0.4967, 0.25], ["Mn", "4e", 0, 0.7703, 0.25], ["Mn", "8f", 0.209, 0.3394, 0.6197], ["V", "4e", 0, 0.2066, 0.25], ["V", "8f", 0.2279, 0.3883, 0.1209], ["O", "8f", 0.0411, 0.2781, 0.4817], ["O", "8f", 0.1146, 0.1271, 0.2525], ["O", "8f", 0.1216, 0.099, 0.8233], ["O", "8f", 0.1575, 0.4951, 0.6019], ["O", "8f", 0.1613, 0.3262, 0.8806], ["O", "8f", 0.2154, 0.3183, 0.3272]], "relaxed_in": "r²SCAN+U (U = 1.7 eV on Mn and 1 eV on V)", "starting_structure": "a calculated one from the Materials Project"}, "ground_state": {"method": "r²SCAN+U", "program": "our DFT code", "energy_above_hull_meV_per_atom": 2, "magnetic_order": "ferromagnetic"}, "notes_on_the_results": {"notes": ["The remaining notes are on the crystal's structure and ground state.", "A distortion to a lower symmetry shifts atoms by up to 0.08 Å, which is averaged out in the structure that is given.", "The electrons with a U may settle in several states, and this is the lowest that a search found in this cell."]}, "run_times": {"this_property": ["Our DFT code, r²SCAN+U single point with density of states (40 atoms, 80 k-points, 441-point k-mesh for the density of states, spin-polarised): 13 min on 16 vCPUs (AMD EPYC)."]}}